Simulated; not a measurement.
{"formula": "NbV3Mo2", "space_group": "P4/mmm", "property": "optical response and colour of a metal", "method": {"name": "r²SCAN", "program": "dft", "known_error": "In our tests on 21 metals, its reflectance near 633 nm missed the measured one by 4 percentage points in the median, but by 19 to 28 in copper, TiN and AuAl₂, and in an earlier test by 38 in VN."}, "notes": ["The spectrum is that of independent particles, without local fields or spin–orbit coupling. The free electrons' damping isn't calculated, but taken as 0.1 eV. The transitions between bands are smeared by 0.1 eV, and their lifetimes, which would smooth peaks and dips, are left out.", "A reflectance is a flat surface's at normal incidence, and the colour is that of its mirror reflection in daylight. They and ε are means over polarisations. The film is free-standing and has that mean ε, and the sunlight is AM1.5G. The sphere is far smaller than the wavelength, and a value for a range is a mean over photon energy. The dip is the lowest clear local minimum from 390 to 750 nm, and its place is only rough.", "The lowest plasmon is taken as the first energy at which ε₁ rises through zero with an ε₂ under 2, or under 5 if that zero is sharp. The strongest peak of energy loss can lie far higher. Over 8 eV ε₁ often grazes zero, so the plasmon can be many eV wide, and another zero could have counted. Its energy hasn't been tested against measurement."], "values": {"unscreened_plasma_energy_of_free_electrons_eV": 6.35, "least_unscreened_plasma_energy_over_polarisations_eV": 5.08, "polarisation_of_plasmon_and_onset": "across c", "lowest_plasmon_eV": 11.12, "interband_onset_eV": null, "reflectance_percent": {"450 nm": 56, "550 nm": 61, "633 nm": 61, "650 nm": 61}, "permittivity_at_633_nm": {"ε1": -1.7, "ε2": 29}, "dip_in_reflectance": {"wavelength_nm": 410, "reflectance_percent": 55}, "interband_ε2": {"0.5 eV": 103, "0.75 eV": 62, "1 eV": 33, "1.25 eV": 28, "1.5 eV": 29, "2 eV": 29, "3 eV": 22, "5 eV": 15}, "plasmonic_quality_−ε1/ε2_at_633_nm": 0.06, "colour_CIELAB": {"L*": 82, "a*": -1, "b*": 4, "C*": 4}, "sunlight_absorbed_by_an_opaque_piece_percent": 33, "daylight_through_a_10_nm_film_percent": 15, "width_of_hyperbolic_range_eV": 0.0, "absorption_of_a_small_sphere_in_water_um2_per_um3": {"400 to 700 nm": 10, "700 to 1350 nm": 4.0}, "mean_interband_ε2_from_800_to_2500_nm": 46}, "structure": {"cell": {"a": 3.077, "c": 9.343}, "sites": [["Nb", "1a", 0, 0, 0], ["V", "1d", 0.5, 0.5, 0.5], ["V", "2h", 0.5, 0.5, 0.1785], ["Mo", "2g", 0, 0, 0.3351]], "relaxed_in": "r²SCAN", "starting_structure": "a calculated one from the Alexandria database"}, "ground_state": {"method": "r²SCAN", "program": "dft", "energy_above_hull_meV_per_atom": 46, "magnetic_order": "none"}, "notes_on_the_results": {"notes": ["The free electrons' plasma energy is 6.35 eV (6.9 across c and 5.1 along c). The plasmon is given for light polarised across c, where the crystal conducts best. That polarisation's ε₁ first rises through zero at 2.82 eV, but with an ε₂ of 22 that is too damped to count as a plasmon. The lowest zero that is sharp, or has little loss, is the plasmon at 11.12 eV.", "For light polarised across c, the ε₂ of the transitions between bands is already over 1 at 0.3 eV, the lowest energy that is looked at, so no onset is given. A clear window, in which it stays under 1 just above the plasmon, is looked for only where the plasmon lies under 5 eV.", "The absorption of a small sphere of it in water has no strong, clear peak between 0.5 and 5 eV, but rises to 26 μm² per μm³ by 5 eV. The sphere's plasmon needs ε₁ near −3.5 and a small ε₂.", "From 2.82 eV to 2.92 eV, ε₁ is negative for one polarisation and positive for another. But to count as hyperbolic it has to be larger in size than ε₂ in both, and no such range is 0.05 eV wide. Within that stretch it comes nearest at 2.89 eV, where ε is 0.42 + 22i across c and −0.40 + 21i along c."]}, "run_times": {"this_property": ["r²SCAN single point with independent-particle optics (6 atoms, 726 k-points, 363-point k-mesh for the optics, 100 bands, k·p interpolation between the k-points): 51 s on 4 vCPUs (AMD EPYC)."]}}